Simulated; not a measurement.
{"material": "Ni(001) on Pt-ended PtCoO₂(0001) (delafossite structure)", "family": "metal films on metallic oxides", "design": {"metal": "Ni(001)", "substrate": "PtCoO2(0001):Pt"}, "interface": "Ni(001) on Pt-ended PtCoO₂(0001) (delafossite structure)", "metal_structure": "fcc", "model": "A clean film on a clean face, at 0 K. It is strained to a common cell with at least six of its atoms to a layer, and never to a smaller one or a multiple of that, even where the two lattices match, so it usually meets the face at many different sites. The work of adhesion is the work to part them, or twice the metal's surface energy if that is less. The contact angle follows from it by the Young–Dupré equation.", "method": "r²SCAN+rVV10 with PAW at 450 eV, in the DFT code. The learned potential PET-MAD searched for the face's reconstruction and the film's placing, and DFT relaxed the lowest that it found, with the ceramic's lower half held and the film's outer layers rigid. There is no dipole correction. Each material's crystal and surface energy, and an insulator's band edges, were calculated once beforehand, and aren't among this design's timed runs.", "check_against_measurements": {"summary": "No measurement of wetting was found for these crystals, so the values are unchecked. On insulating oxides and halides, the same method's changes were 0.73 J/m² off, against 0.84 for predicting none.", "properties": {}}, "warnings": ["This face's ending names its highest atoms, or an ionic crystal's highest cation, which needn't make up its whole outer plane.", "The pair was screened for reactions by a potential with no spin, which can miss this metal's."], "caution": "Some of these results are doubtful; see the notes after them.", "work_of_adhesion_J_per_m2": 5.47, "work_to_part_J_per_m2": 5.47, "work_to_part_before_sides_relax_J_per_m2": 5.54, "work_to_part_by_PET_MAD_J_per_m2": 5.06, "given_back_as_sides_relax_J_per_m2": {"film": 0.04, "ceramic": 0.03}, "contact_angle_degrees": 29, "metal_surface_energy_J_per_m2": 2.91, "ceramic_surface_energy_mean_of_both_faces_J_per_m2": 2.87, "first_layer_above_highest_ceramic_atom_angstrom": 2.02, "first_layer_to_nearest_ceramic_atom": {"Ni–Pt": {"least_angstrom": 2.45, "mean_angstrom": 2.48, "film_atoms": 8, "film_atoms_near_the_least": 8, "near_means_within_angstrom": 0.35}, "Ni–O": {"least_angstrom": 4.39, "mean_angstrom": 4.42, "film_atoms": 8, "film_atoms_near_the_least": 8, "near_means_within_angstrom": 0.35}, "Ni–Co": {"least_angstrom": 5.16, "mean_angstrom": 5.26, "film_atoms": 8, "film_atoms_near_the_least": 8, "near_means_within_angstrom": 0.35}}, "in_the_top_angstrom_of_a_cell_of_the_bare_face": "1 Pt", "area_angstrom2": 47.9, "film_principal_strains": [0.0036, -0.0067], "angle_as_laid_between_film_shortest_in_plane_bond_and_face_shortest_repeat_degrees": 0.0, "k_mesh": [5, 3, 1], "crystals": ["PtCoO₂ is indexed in R-3m, with a = 2.811 Å, c = 17.763 Å, as DFT relaxed it. It started from the Materials Project's entry mp-19210, which PET-MAD relaxed first."], "structure_relaxed_by_PET_MAD": {"cell_angstrom": [[4.217, 2.435, 0.0], [-7.028, 7.304, 0.0], [0.0, 0.0, 28.215]], "elements": ["Pt", "Pt", "Pt", "Pt", "Pt", "Pt", "Pt", "O", "O", "O", "O", "O", "O", "O", "Co", "Co", "Co", "Co", "Co", "Co", "Co", "O", "O", "O", "O", "O", "O", "O", "Pt", "Pt", "Pt", "Pt", "Pt", "Pt", "Pt", "O", "O", "O", "O", "O", "O", "O", "Co", "Co", "Co", "Co", "Co", "Co", "Co", "O", "O", "O", "O", "O", "O", "O", "Ni", "Ni", "Ni", "Ni", "Ni", "Ni", "Ni", "Ni", "Ni", "Ni", "Ni", "Ni", "Ni", "Ni", "Ni", "Ni", "Ni", "Ni", "Ni", "Ni", "Ni", "Ni", "Ni", "Ni", "Ni", "Ni", "Ni", "Ni", "Ni", "Ni", "Ni", "Ni"], "positions_angstrom": [[-2.833, 6.48, 15.486], [-1.428, 4.045, 15.442], [-0.023, 6.483, 15.387], [-0.02, 1.606, 15.392], [1.384, 4.044, 15.435], [-5.644, 6.478, 15.366], [2.791, 1.608, 15.484], [-2.816, 6.498, 13.322], [-1.414, 4.068, 13.314], [0.0, 6.488, 13.3], [-0.007, 1.63, 13.301], [1.408, 4.05, 13.313], [-5.626, 6.494, 13.292], [-4.217, 8.924, 13.322], [-4.218, 7.307, 12.353], [-2.814, 4.874, 12.353], [-1.409, 7.303, 12.35], [-1.411, 2.439, 12.353], [-0.001, 4.867, 12.352], [-7.034, 7.306, 12.35], [1.406, 2.434, 12.353], [-4.219, 5.683, 11.383], [-2.814, 3.25, 11.385], [-1.406, 5.681, 11.385], [2.809, 3.25, 11.385], [-0.001, 3.246, 11.385], [-2.812, 8.118, 11.385], [1.404, 0.813, 11.383], [-4.217, 5.681, 9.377], [-2.811, 3.246, 9.377], [-1.406, 5.681, 9.377], [2.811, 3.246, 9.377], [-0.0, 3.246, 9.377], [-2.811, 8.116, 9.377], [1.406, 0.812, 9.377], [-4.214, 5.678, 7.394], [-2.808, 3.243, 7.394], [-1.402, 5.678, 7.394], [2.815, 3.243, 7.394], [0.003, 3.243, 7.394], [-2.808, 8.112, 7.394], [-5.619, 8.112, 7.394], [-2.807, 6.489, 6.388], [-1.402, 4.054, 6.388], [0.004, 6.489, 6.388], [0.004, 1.619, 6.388], [1.41, 4.054, 6.388], [-5.619, 6.489, 6.388], [-4.213, 8.923, 6.388], [-4.213, 7.3, 5.5], [-2.807, 4.865, 5.5], [-1.402, 7.3, 5.5], [-1.402, 2.431, 5.5], [0.004, 4.865, 5.5], [-7.024, 7.3, 5.5], [1.41, 2.431, 5.5], [-1.585, 11.663, 17.512], [-2.818, 13.78, 17.524], [-4.049, 15.899, 17.513], [-5.281, 18.034, 17.5], [0.516, 12.863, 17.515], [-0.703, 14.987, 17.524], [-6.138, 14.682, 17.508], [-7.369, 16.83, 17.492], [-2.019, 9.966, 19.234], [-3.248, 12.09, 19.248], [-4.481, 14.224, 19.257], [-5.713, 16.361, 19.253], [0.083, 11.19, 19.254], [-1.152, 13.327, 19.256], [-2.383, 15.461, 19.246], [-3.607, 17.586, 19.233], [-1.586, 11.644, 20.982], [-2.816, 13.774, 20.982], [-4.045, 15.904, 20.982], [-5.276, 18.035, 20.982], [0.523, 12.861, 20.982], [-0.707, 14.991, 20.982], [-6.154, 14.687, 20.982], [-7.384, 16.817, 20.982], [-2.025, 9.97, 22.715], [-3.255, 12.1, 22.715], [-4.485, 14.23, 22.715], [-5.715, 16.361, 22.715], [0.084, 11.187, 22.715], [-1.146, 13.317, 22.715], [-2.376, 15.448, 22.715], [-3.606, 17.578, 22.715]]}, "structure_relaxed_by_DFT": {"cell_angstrom": [[4.217, 2.435, 0.0], [-7.028, 7.304, 0.0], [0.0, 0.0, 28.215]], "elements": ["Pt", "Pt", "Pt", "Pt", "Pt", "Pt", "Pt", "O", "O", "O", "O", "O", "O", "O", "Co", "Co", "Co", "Co", "Co", "Co", "Co", "O", "O", "O", "O", "O", "O", "O", "Pt", "Pt", "Pt", "Pt", "Pt", "Pt", "Pt", "O", "O", "O", "O", "O", "O", "O", "Co", "Co", "Co", "Co", "Co", "Co", "Co", "O", "O", "O", "O", "O", "O", "O", "Ni", "Ni", "Ni", "Ni", "Ni", "Ni", "Ni", "Ni", "Ni", "Ni", "Ni", "Ni", "Ni", "Ni", "Ni", "Ni", "Ni", "Ni", "Ni", "Ni", "Ni", "Ni", "Ni", "Ni", "Ni", "Ni", "Ni", "Ni", "Ni", "Ni", "Ni", "Ni"], "positions_angstrom": [[-2.818, 6.529, 15.503], [-1.414, 4.094, 15.479], [0.002, 6.508, 15.402], [0.01, 1.627, 15.41], [1.425, 4.048, 15.469], [-5.616, 6.501, 15.373], [2.837, 1.606, 15.504], [-2.814, 6.496, 13.321], [-1.413, 4.065, 13.322], [-0.003, 6.49, 13.295], [-0.007, 1.628, 13.299], [1.405, 4.052, 13.32], [-5.628, 6.493, 13.28], [-4.218, 8.928, 13.322], [-4.217, 7.308, 12.346], [-2.812, 4.873, 12.351], [-1.408, 7.304, 12.343], [-1.411, 2.439, 12.354], [-0.002, 4.868, 12.354], [-7.034, 7.308, 12.344], [1.405, 2.437, 12.351], [-4.218, 5.683, 11.374], [-2.815, 3.248, 11.379], [-1.406, 5.679, 11.378], [2.806, 3.252, 11.378], [-0.003, 3.246, 11.379], [-2.814, 8.118, 11.375], [1.404, 0.815, 11.374], [-4.217, 5.681, 9.377], [-2.811, 3.246, 9.377], [-1.406, 5.681, 9.377], [2.811, 3.246, 9.377], [0.0, 3.246, 9.377], [-2.811, 8.116, 9.377], [1.406, 0.812, 9.377], [-4.214, 5.678, 7.394], [-2.808, 3.243, 7.394], [-1.402, 5.678, 7.394], [2.815, 3.243, 7.394], [0.003, 3.243, 7.394], [-2.808, 8.112, 7.394], [-5.619, 8.112, 7.394], [-2.807, 6.489, 6.388], [-1.402, 4.054, 6.388], [0.004, 6.489, 6.388], [0.004, 1.619, 6.388], [1.41, 4.054, 6.388], [-5.619, 6.489, 6.388], [-4.213, 8.923, 6.388], [-4.213, 7.3, 5.5], [-2.807, 4.865, 5.5], [-1.402, 7.3, 5.5], [-1.402, 2.431, 5.5], [0.004, 4.865, 5.5], [-7.024, 7.3, 5.5], [1.41, 2.431, 5.5], [-1.582, 11.677, 17.527], [-2.809, 13.762, 17.556], [-4.04, 15.858, 17.516], [-5.304, 18.021, 17.483], [0.488, 12.889, 17.523], [-0.709, 14.996, 17.555], [-6.121, 14.675, 17.52], [-7.356, 16.837, 17.491], [-2.017, 9.955, 19.211], [-3.242, 12.078, 19.259], [-4.478, 14.221, 19.278], [-5.71, 16.36, 19.268], [0.084, 11.192, 19.27], [-1.152, 13.329, 19.279], [-2.389, 15.47, 19.254], [-3.612, 17.59, 19.205], [-1.584, 11.644, 21.009], [-2.814, 13.775, 21.009], [-4.044, 15.905, 21.009], [-5.274, 18.036, 21.009], [0.524, 12.862, 21.009], [-0.705, 14.992, 21.009], [-6.152, 14.688, 21.009], [-7.382, 16.818, 21.009], [-2.023, 9.971, 22.742], [-3.253, 12.101, 22.742], [-4.483, 14.231, 22.742], [-5.713, 16.362, 22.742], [0.085, 11.188, 22.742], [-1.145, 13.318, 22.742], [-2.375, 15.449, 22.742], [-3.605, 17.579, 22.742]]}, "notes_on_the_results": {"known_limit": "There is no Hubbard U, and no spin unless the metal is a magnet, so the oxide's metal ions at the cut face may be poorly described. ", "warnings": ["Some of the ceramic's atoms have moments in the joined cell, so its bare slab was relaxed with spin too, from those moments. That lowered it by 0.50 J/m², with moments that ended at up to 0.57 μB. The work to part allows for this, though only roughly, since the two cells' moments needn't be arranged alike. The ceramic's surface energy doesn't."]}, "run_times": ["search of a film's placings with PET-MAD (88 atoms): 67 s on 16 vCPUs (AMD EPYC).", "r²SCAN+rVV10 relaxation of a slab, 6 runs (32 to 88 atoms): 63 to 534 s each on 16 vCPUs (AMD EPYC)."]}